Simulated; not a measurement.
{"formula": "Hf3NiAu2Al3", "space_group": "P-62m", "property": "optical response and colour of a metal", "method": {"name": "r²SCAN", "program": "dft", "known_error": "In our tests on 21 metals, its reflectance near 633 nm missed the measured one by 4 percentage points in the median, but by 19 to 28 in copper, TiN and AuAl₂, and in an earlier test by 38 in VN."}, "notes": ["The spectrum is that of independent particles, without local fields or spin–orbit coupling. The free electrons' damping isn't calculated, but taken as 0.1 eV. The transitions between bands are smeared by 0.1 eV, and their lifetimes, which would smooth peaks and dips, are left out.", "A reflectance is a flat surface's at normal incidence, and the colour is that of its mirror reflection in daylight. They and ε are means over polarisations. The film is free-standing and has that mean ε, and the sunlight is AM1.5G. The sphere is far smaller than the wavelength, and a value for a range is a mean over photon energy.", "r²SCAN puts the filled d bands of Au too high, so any transitions from them begin too low, in a true metal by some tenths of an eV.", "The lowest plasmon is taken as the first energy at which ε₁ rises through zero with an ε₂ under 2, or under 5 if that zero is sharp. The strongest peak of energy loss can lie far higher. Over 8 eV ε₁ often grazes zero, so the plasmon can be many eV wide, and another zero could have counted. Its energy hasn't been tested against measurement."], "values": {"unscreened_plasma_energy_of_free_electrons_eV": 2.59, "least_unscreened_plasma_energy_over_polarisations_eV": 1.95, "polarisation_of_plasmon_and_onset": "along c", "lowest_plasmon_eV": 15.96, "interband_onset_eV": null, "reflectance_percent": {"450 nm": 51, "550 nm": 54, "633 nm": 52, "650 nm": 52}, "permittivity_at_633_nm": {"ε1": 3.4, "ε2": 21}, "interband_ε2": {"0.5 eV": 37, "0.75 eV": 41, "1 eV": 46, "1.25 eV": 37, "1.5 eV": 26, "2 eV": 21, "3 eV": 14, "5 eV": 10}, "colour_CIELAB": {"L*": 78, "a*": -1, "b*": 3, "C*": 3}, "sunlight_absorbed_by_an_opaque_piece_percent": 44, "daylight_through_a_10_nm_film_percent": 22, "width_of_hyperbolic_range_eV": 0.0, "absorption_of_a_small_sphere_in_water_um2_per_um3": {"400 to 700 nm": 14, "700 to 1350 nm": 4.7}, "mean_interband_ε2_from_800_to_2500_nm": 39}, "structure": {"cell": {"a": 6.689, "c": 4.008}, "sites": [["Hf", "3f", 0.4021, 0, 0], ["Ni", "1a", 0, 0, 0], ["Au", "2d", "1/3", "2/3", 0.5], ["Al", "3g", 0.7638, 0, 0.5]], "relaxed_in": "r²SCAN", "starting_structure": "a calculated one from the Open Quantum Materials Database"}, "ground_state": {"method": "r²SCAN", "program": "dft", "energy_above_hull_meV_per_atom": 0, "magnetic_order": "none"}, "notes_on_the_results": {"notes": ["The free electrons' plasma energy is 2.59 eV (1.9 across c and 3.5 along c). The plasmon is given for light polarised along c, where the crystal conducts best. That polarisation's ε₁ first rises through zero at 0.52 eV, but with an ε₂ of 34 that is too damped to count as a plasmon. The lowest zero that is sharp, or has little loss, is the plasmon at 15.96 eV.", "Up to 8 eV, the mean ε₂ of the transitions between bands has local peaks of 48 at 0.9 eV, 11 at 4.9 eV and 8.5 at 7.3 eV. For light polarised along c, the ε₂ of the transitions between bands is already over 1 at 0.3 eV, the lowest energy that is looked at, so no onset is given. A clear window, in which it stays under 1 just above the plasmon, is looked for only where the plasmon lies under 5 eV.", "At 633 nm, depending on the polarisation, it reflects 54% across c and 48% along c, a contrast of 6 points.", "Between 0.5 and 5 eV, a small sphere of it in water absorbs with its most prominent peak at 4.12 eV, where its cross-section for each volume is 48 μm² per μm³ and ε is −1.3 + 7.3i for the polarisation that absorbs most. The sphere's plasmon needs ε₁ near −3.5 and a small ε₂.", "From 3.29 eV to 4.23 eV, ε₁ is negative for one polarisation and positive for another, and that is the widest of several such stretches. But to count as hyperbolic it has to be larger in size than ε₂ in both, and no such range is 0.05 eV wide. Within that stretch it comes nearest at 3.57 eV, where ε is −3.2 + 13i across c and 3.0 + 12i along c."]}, "run_times": {"this_property": ["r²SCAN single point with independent-particle optics (9 atoms, 539 k-points, 139 bands, k·p interpolation between the k-points): 94 s on 4 vCPUs (AMD EPYC)."]}}